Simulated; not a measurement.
{"material": "Nb₅Si₃ on CdZnTe₂(001)", "family": "metallic compounds on III–V and II–VI semiconductors", "design": {"semiconductor": "CdZnTe2", "face": "(001)", "contact": "Nb5Si3"}, "name": "Nb₅Si₃ on CdZnTe₂(001)", "semiconductor": "CdZnTe2", "semiconductor_face": "(001)", "contact": "Nb5Si3", "contact_structure": "relaxed from COD 1528784", "contact_space_group": "I4/mcm", "spin": "none, so any magnetic order is left out", "terminating_element": null, "segregated_element": null, "method": "Periodic cells of alternating semiconductor and contact, each with two interfaces and its own orientation of the contact, which takes the strain. The learned potential PET-MAD chose each cell's endings and arrangement. Our DFT code then relaxed all but the semiconductor's middle in r²SCAN (PAW, 480 eV). A barrier joins r²SCAN's Fermi level to the bulk's HSE06 band edges through the electrostatic potential in that middle, with spin–orbit coupling in the valence edge. It and the interface energy are means of the cell's two interfaces. The interface energy is against the bulk semiconductor and the strained contact, whose strain energy is the learned potential's, at the chemical potentials given, which are in the middle of any range that is left free, and against the pure element for any added atoms. That with no reservoir has each cell at the potentials that favour it least, of those that the two crystals allow with the difference between the two mixed elements held as given. A relaxation has settled once its forces are under 0.12 eV/Å and the next step promises under 0.03 eV, or once they are under 0.35 eV/Å and two steps have gained under 0.03 eV.", "check_against_measurements": {"summary": "This method failed its comparison with measurements on such contacts. Against 47 published barriers of cleanly laid contacts on III–V crystals, nearly all pure metals and two on an antimony-covered face, it was 0.30 eV off (root mean square), and 0.19 eV too low on average. The difference between two contacts on one crystal was 0.22 eV off, which is worse than the 0.17 eV of predicting none, though the difference between two semiconductors under one metal did beat that. These compounds, the ordered alloys and interface energies are unchecked. So these values are this method's, and aren't known to be a real contact's.", "properties": {}}, "notes": ["with one cell, the barrier is that of the arrangement found, and another search could give a different one", "every interface is clean and at 0 K; the search lets the outer 3 to 4 Å of each crystal mix, which for a reactive metal can take up most or all of the contact, as that may be only 11 Å thick", "the search is short and can miss the lowest arrangement, and the barriers have no image lowering or band bending", "the k-mesh is shifted to leave out the zone's centre, so states at a band's very edge aren't sampled; a negative barrier means that the Fermi level lies in the band, and its size is rough", "VASP supplied the band edges' small steps from the k-mesh to the true extrema, and the spin–orbit shift", "the two mixed elements' chemical potentials differ as the energies of formation of CdTe and ZnTe do, or as nearly as the contact allows", "CdZnTe₂ is an ordered crystal, which stands for the alloy with equal parts", "a parent compound's calculated gap is 0.2 to 0.4 eV too narrow, so this crystal's is probably narrower than the real alloy's", "the comparison with measurements above has no II–VI crystal; in a separate one, electron barriers on ZnS, ZnTe and CdTe were nearly 0.4 eV too low"], "caution": "Some of these results are doubtful; see the notes after them.", "electron_barrier_eV": 1.17, "hole_barrier_eV": 0.31, "hse06_band_gap_eV": 1.48, "interface_energy_J_per_m2": 1.21, "interface_energy_with_no_reservoir_J_per_m2": 2.09, "values_are": "means over the cells", "cells_without_a_result": 0, "barrier_standard_error_eV": 0.18, "barrier_standard_error_is": "from the difference between a cell's two interfaces", "chemical_potentials_against_the_elements_eV": {"Cd": -0.56, "Zn": -0.56, "Te": -0.56, "Nb": -0.59, "Si": -0.98}, "cells": [{"contact_face": "(001)", "contact_strains_percent": [-4.1, -4.1], "area_angstrom2": 39.9, "formula": "Cd8Nb28Si14Te18Zn7", "electron_barrier_eV": 1.17, "hole_barrier_eV": 0.31, "interface_energy_J_per_m2": 1.21, "rough_electron_barriers_at_the_semiconductors_upper_and_lower_faces_from_the_field_in_its_middle_eV": [1.35, 0.99], "k_mesh": [4, 4, 1], "largest_force_eV_per_angstrom": 0.076, "relaxation_settled": true, "thickest_mixed_layer_angstrom": 0.0, "contact_atoms": 42, "contact_atoms_over_3.6_angstrom_from_the_semiconductors": 30, "structure_from_the_learned_potential": {"lattice_angstrom": [[4.468, 4.468, 0.0], [-4.468, 4.468, 0.0], [2.237, -0.06, 43.149]], "species": ["Nb", "Nb", "Nb", "Nb", "Si", "Si", "Nb", "Nb", "Nb", "Nb", "Te", "Te", "Cd", "Cd", "Te", "Te", "Zn", "Zn", "Te", "Te", "Cd", "Cd", "Te", "Te", "Zn", "Zn", "Te", "Te", "Cd", "Cd", "Te", "Te", "Zn", "Zn", "Te", "Te", "Cd", "Cd", "Te", "Te", "Zn", "Te", "Te", "Nb", "Nb", "Nb", "Nb", "Si", "Si", "Nb", "Nb", "Nb", "Nb", "Nb", "Nb", "Si", "Si", "Si", "Si", "Nb", "Nb", "Nb", "Nb", "Si", "Si", "Nb", "Nb", "Nb", "Nb", "Nb", "Nb", "Si", "Si", "Si", "Si"], "cartesian_positions_angstrom": [[-2.217, 5.215, -16.497], [-0.74, 2.232, -16.494], [2.252, 3.709, -16.495], [0.771, 6.698, -16.491], [-4.451, 4.466, -15.342], [0.017, 4.464, -15.342], [0.845, 2.231, -14.032], [-0.799, 6.695, -14.03], [-2.213, 3.635, -14.023], [2.25, 5.292, -14.021], [0.019, 4.457, -12.336], [-4.449, 4.466, -12.34], [-2.22, 6.693, -11.251], [-2.225, 2.224, -11.228], [-0.001, 6.7, -9.306], [0.008, 2.232, -9.302], [0.001, -0.003, -7.848], [0.0, 4.465, -7.848], [2.234, 4.468, -6.376], [-2.234, 4.468, -6.376], [2.234, 2.234, -4.653], [2.234, 6.702, -4.653], [0.0, 6.702, -2.929], [0.0, 2.234, -2.929], [0.0, 0.0, -1.464], [0.0, 4.468, -1.464], [2.234, 4.468, 0.0], [-2.234, 4.468, 0.0], [2.234, 2.234, 1.724], [2.234, 6.702, 1.724], [0.0, 6.702, 3.447], [0.0, 2.234, 3.447], [0.0, 0.0, 4.912], [0.0, 4.468, 4.912], [2.234, 4.468, 6.376], [-2.234, 4.468, 6.376], [2.24, 2.235, 8.125], [2.244, 6.7, 8.128], [0.006, 6.906, 9.864], [0.009, 2.022, 9.87], [-0.013, 4.464, 10.415], [-2.167, 4.408, 12.642], [2.203, 4.415, 12.642], [0.016, 8.095, 14.402], [1.469, 2.164, 14.408], [-1.424, 2.165, 14.412], [0.017, 5.21, 14.425], [2.253, 4.402, 15.699], [-2.22, 4.403, 15.7], [0.018, 3.658, 16.833], [-1.47, 6.638, 16.836], [1.507, 6.638, 16.837], [0.017, 0.678, 16.838], [-2.218, 4.402, 18.651], [2.251, 4.402, 18.652], [0.016, 7.785, 18.686], [0.016, 5.482, 18.685], [1.169, 2.169, 18.685], [-1.134, 2.169, 18.685], [1.498, 6.638, 20.509], [0.019, 3.649, 20.509], [0.019, 0.686, 20.508], [-1.463, 6.636, 20.51], [2.252, 4.404, 21.748], [-2.216, 4.404, 21.75], [-1.462, 2.169, 22.989], [0.019, 5.156, 22.991], [1.5, 2.169, 22.992], [0.019, 8.118, 22.992], [2.252, 4.401, 24.841], [-2.216, 4.402, 24.84], [0.017, 3.318, 24.816], [0.017, 1.016, 24.818], [1.171, 6.636, 24.818], [-1.133, 6.636, 24.818]]}, "structure_relaxed_in_r2scan": {"lattice_angstrom": [[4.468, 4.468, 0.0], [-4.468, 4.468, 0.0], [2.245, -0.068, 43.09]], "species": ["Nb", "Nb", "Nb", "Nb", "Si", "Si", "Nb", "Nb", "Nb", "Nb", "Te", "Te", "Cd", "Cd", "Te", "Te", "Zn", "Zn", "Te", "Te", "Cd", "Cd", "Te", "Te", "Zn", "Zn", "Te", "Te", "Cd", "Cd", "Te", "Te", "Zn", "Zn", "Te", "Te", "Cd", "Cd", "Te", "Te", "Zn", "Te", "Te", "Nb", "Nb", "Nb", "Nb", "Si", "Si", "Nb", "Nb", "Nb", "Nb", "Nb", "Nb", "Si", "Si", "Si", "Si", "Nb", "Nb", "Nb", "Nb", "Si", "Si", "Nb", "Nb", "Nb", "Nb", "Nb", "Nb", "Si", "Si", "Si", "Si"], "cartesian_positions_angstrom": [[-2.223, 5.224, -16.431], [-0.751, 2.231, -16.429], [2.244, 3.706, -16.43], [0.772, 6.699, -16.429], [-4.457, 4.465, -15.301], [0.01, 4.466, -15.301], [0.804, 2.234, -14.004], [-0.781, 6.701, -14.003], [-2.223, 3.698, -13.987], [2.244, 5.237, -13.99], [0.012, 4.466, -12.283], [-4.459, 4.469, -12.284], [-2.227, 6.699, -11.234], [-2.229, 2.234, -11.25], [-0.0, 6.701, -9.31], [0.006, 2.233, -9.31], [-0.0, -0.0, -7.835], [-0.0, 4.467, -7.835], [2.234, 4.468, -6.376], [-2.234, 4.468, -6.376], [2.234, 2.234, -4.653], [2.234, 6.702, -4.653], [0.0, 6.702, -2.929], [0.0, 2.234, -2.929], [0.0, 0.0, -1.464], [0.0, 4.468, -1.464], [2.234, 4.468, 0.0], [-2.234, 4.468, 0.0], [2.234, 2.234, 1.724], [2.234, 6.702, 1.724], [0.0, 6.702, 3.447], [0.0, 2.234, 3.447], [0.0, 0.0, 4.912], [0.0, 4.468, 4.912], [2.234, 4.468, 6.376], [-2.234, 4.468, 6.376], [2.231, 2.236, 8.111], [2.243, 6.701, 8.112], [0.004, 6.93, 9.854], [0.005, 2.043, 9.875], [-0.015, 4.49, 10.303], [-2.128, 4.42, 12.672], [2.174, 4.43, 12.675], [0.02, 8.221, 14.332], [1.42, 2.139, 14.41], [-1.366, 2.139, 14.427], [0.018, 5.192, 14.5], [2.273, 4.388, 15.714], [-2.232, 4.391, 15.714], [0.02, 3.659, 16.832], [-1.464, 6.63, 16.842], [1.506, 6.629, 16.838], [0.021, 0.676, 16.869], [-2.213, 4.397, 18.628], [2.255, 4.397, 18.627], [0.021, 7.782, 18.697], [0.021, 5.472, 18.694], [1.176, 2.165, 18.693], [-1.135, 2.165, 18.693], [1.514, 6.63, 20.519], [0.021, 3.655, 20.524], [0.021, 0.669, 20.521], [-1.472, 6.629, 20.519], [2.255, 4.397, 21.747], [-2.213, 4.397, 21.748], [-1.47, 2.164, 22.976], [0.021, 5.141, 22.973], [1.512, 2.164, 22.976], [0.021, 8.124, 22.975], [2.254, 4.397, 24.882], [-2.213, 4.397, 24.882], [0.021, 3.321, 24.798], [0.021, 1.006, 24.799], [1.179, 6.631, 24.798], [-1.137, 6.631, 24.799]]}}], "notes_on_the_results": {"notes": ["in cell 1 the two interfaces together are rich in the semiconductor's anions, as the search could choose among a face's endings and add atoms; a real contact with fewer to draw on could have another barrier", "the search could add or remove atoms at the chemical potentials given, as if from a reservoir, and the interface energy includes what that gained; had the two crystals been their only source, with pure elements left over or the alloy's proportions shifted, the same cells would give 2.09 J/m², or less if those elements reacted in turn", "along (001) this ordered alloy is a stack of pure planes, and the search tried only three of each face's four endings, so which parent compound's layer meets the contact, and a surplus of up to a plane, may come from that limit or from only a slight preference"]}, "run_times": ["structure search with the learned potential PET-MAD, 2 runs (75 to 157 atoms): 483 to 1,064 s each on 16 vCPUs (AMD EPYC).", "r²SCAN relaxation in our DFT code (75 atoms): 209 s on 16 vCPUs (Intel Xeon).", "r²SCAN single point in our DFT code (75 atoms): 305 s on 16 vCPUs (AMD EPYC)."]}